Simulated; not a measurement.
{"formula": "KBa4U3O12", "space_group": "Im-3m", "property": "band gap", "method": {"name": "HSE06, without phonons or spin–orbit coupling", "program": "dft", "known_error": "We have no test on such magnets, and in our tests on four magnetic dioxides of actinides HSE06 missed the measured gap by 0.3 eV on average."}, "notes": ["Spin–orbit coupling, which is left out, splits a partly filled f shell, and may change this gap markedly.", "The remaining notes are on the crystal's structure and ground state.", "The ground state's moments on uranium are the spins alone, without the orbital moments that spin–orbit coupling brings. The real moments on uranium, and their order, may be quite different, or they may vanish.", "r²SCAN+U can choose the wrong magnetic order, or give one to a crystal that really has none."], "caution": "The crystal's structure or ground state is in some doubt; see the notes after the results.", "structure": {"cell": {"a": 8.9}, "sites": [["K", "2a", 0, 0, 0], ["Ba", "8c", 0.25, 0.25, 0.25], ["U", "6b", 0, 0.5, 0.5], ["O", "12d", 0.25, 0, 0.5], ["O", "12e", 0.2764, 0, 0]], "relaxed_in": "r²SCAN+U (U = 1 eV on uranium)", "starting_structure": "a calculated one from the Alexandria database"}, "values": {"band_gap_eV": 3.83, "gap_type": null, "least_direct_gap_eV": null, "band_gap_with_spin_orbit_eV": null, "sizes_of_the_largest_moments_within_atomic_spheres_μB": {"U": 0.81}}, "ground_state": {"method": "r²SCAN+U", "program": "dft", "energy_above_hull_meV_per_atom": 28, "band_gap_eV": 2.53, "band_gap_with_spin_orbit_eV": 2.06, "magnetic_order": "antiferromagnetic"}, "notes_on_the_results": {"notes": ["Whether the gap is direct is left open, since the calculated cell, of 40 atoms, is nearly 8 copies of a smaller one, whose bands it folds together.", "HSE06 with spin–orbit coupling isn't set up here for magnets. The change that the coupling makes in r²SCAN+U would leave a gap of 3.35 eV, but what it does to this partly filled shell there needn't hold in HSE06.", "The remaining notes are on the crystal's structure and ground state.", "The ground state's band edges weren't searched for again with spin–orbit coupling, so its gap with that may be too wide."]}, "run_times": {"this_property": ["HSE06 single point with band energies, 2 runs (40 atoms, 3×3×3 k-mesh, bands at 3 k-points, spin-polarised): 7.2 to 11 min each on 32 vCPUs (Intel Xeon).", "PBEsol+U single point, 2 runs (40 atoms, 4 k-points, spin-polarised): 34 to 40 s each on 4 vCPUs (Intel Xeon).", "PBEsol+U search for the lowest filling of the orbitals (40 atoms, 4 k-points, spin-polarised, light settings): 2.5 min on 4 vCPUs (Intel Xeon).", "Together these used 10 vCPU-hours."]}}